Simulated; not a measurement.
{"formula": "Hf2ZrTaN", "space_group": "P4/mmm", "property": "Bader charges", "method": {"name": "r²SCAN, with Bader's analysis of the density", "program": "our DFT code", "known_error": "In our tests on over 100 crystals, our DFT code's and VASP's mean charges of an element differed by 0.01 e in the median, and by about 0.3 e at most, in perchlorates, where our DFT code's match a calculation with all the electrons."}, "notes": ["A Bader charge is not an oxidation state: in a salt it's usually smaller, and in an alloy it also counts how the atoms share the space.", "Our own script averages the atoms' charges, and gives any maximum of the density on a bond between two like atoms of a non-metal or metalloid to those atoms.", "Electrons between the atoms, as in an electride, count as an atom's unless the density has a maximum there.", "The values leave out spin–orbit coupling."], "structure": {"cell": {"a": 4.421, "c": 4.532}, "sites": [["Hf", "2e", 0, 0.5, 0.5], ["Zr", "1a", 0, 0, 0], ["Ta", "1c", 0.5, 0.5, 0], ["N", "1b", 0, 0, 0.5]], "relaxed_in": "r²SCAN", "starting_structure": "a calculated one from the Alexandria database"}, "values": {"mean_charges_e": {"Hf": 1.12, "Zr": 1.21, "Ta": -1.43, "N": -2.03}, "mean_basin_volumes_Å3": {"Hf": 16.3, "Zr": 15.5, "Ta": 29.0, "N": 11.6}}, "ground_state": {"method": "r²SCAN", "program": "our DFT code", "energy_above_hull_meV_per_atom": 89, "magnetic_order": "none"}, "run_times": {"this_property": ["Our DFT code, r²SCAN single point with Bader charges (5 atoms, 972 k-points): 30 s on 4 vCPUs (Intel Xeon)."]}}